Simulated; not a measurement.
{"formula": "Y2NiRh3Ge4", "space_group": "P-4m2", "property": "orbital make-up of the electronic states", "method": {"name": "r²SCAN, with Löwdin's projections of the states", "program": "our DFT code", "known_error": "In our tests on 61 crystals, our DFT code and VASP agreed within 0.05 eV on a centre and 1 point on a share nine times in ten, but another choice of orbitals often changes a share by 10 to 60% of itself, and typically moves a centre by 0.1 eV, or by 0.3 for an early metal's d and 0.7 for a metal's p."}, "notes": ["Our DFT code projects the states on free atoms' orbitals, made orthogonal by Löwdin's method, and our own script averages over energy, so counts and shares are approximate.", "A shell's centre is the mean energy of the middle 80% of its filled states, over all its element's atoms, and its marks are the means around their 10% and 90% points. Its count includes its share of the bonds, so a formally empty shell has one too.", "Energies are from the Fermi level, and states are counted down to −12 eV, or −17 for Y 4d, Ge 4s and Ge 4p. A shell may have gaps between its marks, so its centre is a mean and needn't be a level. Weight in a distant band can pull a mark far out, and the centre too.", "Densities of states are of both spins, and are converged to about 5%, except beside narrow peaks and in dips. Those at the Fermi level are averaged over about 0.1 eV, so beside a steep edge they take in its tail.", "The rest of the states lies in shells that aren't named, such as most elements' outer s, or in no orbital, as between the atoms. Most metals' empty p shells aren't projected on, so their neighbours' counts and shares take in part of that weight.", "The d shell of Y is wide enough to take in part of the neighbours' states, so its weight in the filled states and at the Fermi level can be too high."], "caution": "The crystal's structure or ground state is in some doubt; see the notes after the results.", "structure": {"cell": {"a": 4.137, "c": 10.07}, "sites": [["Y", "2g", 0, 0.5, 0.2517], ["Ni", "1a", 0, 0, 0], ["Rh", "1b", 0.5, 0.5, 0], ["Rh", "2g", 0, 0.5, 0.6314], ["Ge", "1c", 0.5, 0.5, 0.5], ["Ge", "1d", 0, 0, 0.5], ["Ge", "2g", 0, 0.5, 0.871]], "relaxed_in": "r²SCAN", "starting_structure": "a calculated one from the Alexandria database"}, "values": {"filled_shells": {"Y 4d": {"electrons_per_atom": 2.0, "centre_eV": -2.59, "lower_mark_eV": -7.8, "upper_mark_eV": -0.2}, "Ni 3d": {"electrons_per_atom": 8.8, "centre_eV": -2.09, "lower_mark_eV": -3.5, "upper_mark_eV": -1.1}, "Rh 4d": {"electrons_per_atom": 8.4, "centre_eV": -2.96, "lower_mark_eV": -5.1, "upper_mark_eV": -1.2}, "Ge 4s": {"electrons_per_atom": 1.3, "centre_eV": -9.37, "lower_mark_eV": -11.0, "upper_mark_eV": -4.9}, "Ge 4p": {"electrons_per_atom": 2.9, "centre_eV": -3.65, "lower_mark_eV": -6.2, "upper_mark_eV": -0.7}}, "states_at_the_fermi_level_per_eV_per_atom": 0.55, "mean_states_per_eV_per_atom_in_ranges_from_the_fermi_level": {"−1.5 to 0 eV": 0.6, "−0.3 to 0 eV": 0.67, "0 to 0.3 eV": 0.5, "0 to 1.5 eV": 0.43}, "shares_at_the_fermi_level_percent": {"Rh 4d": 27, "Ge 4p": 27, "Y 4d": 26, "Ni 3d": 10, "Ge 4s": 3, "the rest": 6}, "states_at_the_fermi_level_per_eV_per_atom_of_its_element": {"Y 4d": 0.72, "Ni 3d": 0.56, "Rh 4d": 0.5, "Ge 4s": 0.037, "Ge 4p": 0.37}}, "ground_state": {"method": "r²SCAN", "program": "our DFT code", "energy_above_hull_meV_per_atom": 80, "magnetic_order": "ferromagnetic", "kind_of_order_is_decided_in_this_method": false}, "notes_on_the_results": {"notes": ["Within 1.5 eV of the Fermi level the density of states, per eV and atom and averaged over about 0.1 eV, is highest (0.79) at the lower end of that range. Within 1.5 eV of the Fermi level it is lowest (0.30) at +1.00 eV.", "The remaining notes are on the crystal's structure and ground state.", "The magnetic order is undecided, since the lowest states are too close to rank with confidence. DFT often gives a metal weak moments that the real one lacks, so this one's may not be real."]}, "run_times": {"this_property": ["Our DFT code, r²SCAN single point with density of states (10 atoms, 324 k-points, 1,792-point k-mesh for the density of states, spin-polarised): 2.1 min on 16 vCPUs (Intel Xeon)."]}}